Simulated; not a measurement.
{"material": "amorphous Ti₀.₅Zr₀.₅O₁.₄₅N₀.₃₆ on GaN", "family": "amorphous insulators on GaN and silicon carbide", "design": {"channel": "GaN", "host": "Zr", "guest": "Ti", "share": 0.5, "nitrogen": 0.2}, "what": "one cell of amorphous Ti₀.₅Zr₀.₅O₁.₄₅N₀.₃₆", "formula": "Ti19Zr19N14O55", "method": "Quenched from the melt with the learned potential PET-MAD, which also gave the vibrations, and relaxed with its cell in r²SCAN (our DFT code). The gap with vibrations is from one snapshot, so its difference from the gap at rest is noisy. A gap is at Γ. It passes over one filled level for every 20 anions, and up to as many empty ones that are spread over fewer than ten atoms. The optical permittivity is from r²SCAN in VASP.", "check_against_measurements": {"summary": "Barriers for holes were compared with 18 photoemission values from three groups, mostly of simple oxides on GaN. A change of insulator within one group's values was 0.63 eV off, against 1.03 eV for predicting no change, but among the metal oxides alone it was hardly better than predicting no change. Barriers for electrons failed the same check (1.6 eV off, no better than no change), and oxynitrides, the interface's own dipole and the other properties are unchecked.", "properties": {"barrier for holes": {"bar": "missed, with an error in a change of 0.63 eV, where 0.5 was allowed and predicting no change gives 1.03", "least_change_taken_as_resolved": "0.65 eV"}}, "failed": {"barrier for electrons": "an error in a change of 1.63 eV, against a bar of 0.50 and 1.60 for predicting no change"}}, "known_limit": "Against 12 measured cases on GaN and SiC, ten of this method's conduction edges were within about 0.8 eV, as often high as low. MgO's was about 3 eV too low, and that of an oxide of Al and Ti 1.5 eV too high. So a change in the barrier for electrons between insulators was no better than predicting none.", "caveats": ["By our own rule, a cell is partly crystallised if its cations' strongest Bragg peak is over half a perfect crystal's. Glassy ones have 0.15 to 0.4 of it, and some lie between.", "The hybrid's gaps of these glasses can miss those of real films by about 2 eV either way. Silica's is 9.9 eV against a measured 8.9 (Afanas'ev and Stesmans, 2000), and MgO's barriers on GaN are 2.3 eV for holes and 0.1 for electrons, against a measured 1.2 and 2.8 (Supardan and colleagues, 2019)."], "quench_ps": 14.1, "partly_crystallised": false, "density_g_cm3": 4.649, "optical_permittivity_zz": 5.782, "gap_ev": {"r2scan": 2.669, "hse06": 3.66, "dielectric_dependent_pbe0": 3.776, "dielectric_dependent_pbe0_with_vibrations": 3.796}, "cations": {"Ti": {"anions_around": 5.842, "median_bond_angstrom": 1.962}, "Zr": {"anions_around": 6.474, "median_bond_angstrom": 2.16}}, "largest_force_left_ev_angstrom": 0.038, "structure_from_learned_potential": {"lattice_angstrom": [[11.036, 0.0, 0.0], [0.0, 11.036, 0.0], [0.0, 0.0, 11.036]], "sites_fractional": [["O", 0.2614, 0.8529, 0.8082], ["O", 0.2199, 0.8311, 0.4539], ["O", 0.8964, 0.9899, 0.8778], ["O", 0.9051, 0.3847, 0.5255], ["N", 0.1019, 0.7401, 0.015], ["O", 0.2677, 0.9887, 0.6137], ["Ti", 0.4562, 0.8137, 0.809], ["Ti", 0.5096, 0.0311, 0.1124], ["Zr", 0.3952, 0.794, 0.3731], ["Ti", 0.0633, 0.1898, 0.158], ["Ti", 0.1131, 0.7074, 0.4009], ["Ti", 0.3959, 0.5651, 0.6353], ["Zr", 0.669, 0.577, 0.2289], ["N", 0.7974, 0.6126, 0.5885], ["O", 0.8045, 0.502, 0.3422], ["O", 0.6977, 0.0914, 0.7264], ["Ti", 0.6555, 0.166, 0.5585], ["O", 0.48, 0.1748, 0.6211], ["O", 0.6131, 0.6886, 0.0679], ["Zr", 0.819, 0.0249, 0.0751], ["O", 0.8112, 0.5975, 0.0845], ["O", 0.037, 0.3291, 0.864], ["Zr", 0.975, 0.4431, 0.3523], ["Ti", 0.3072, 0.3018, 0.1458], ["O", 0.232, 0.6828, 0.6464], ["O", 0.3788, 0.6438, 0.8094], ["N", 0.6456, 0.0386, 0.0116], ["O", 0.5842, 0.7773, 0.4467], ["N", 0.6109, 0.7547, 0.8111], ["Zr", 0.9203, 0.117, 0.3719], ["Zr", 0.1805, 0.6625, 0.8235], ["Ti", 0.394, 0.5209, 0.9398], ["O", 0.0529, 0.7893, 0.7702], ["Zr", 0.3757, 0.5132, 0.3393], ["O", 0.4472, 0.9955, 0.7811], ["N", 0.5622, 0.5517, 0.6389], ["N", 0.0689, 0.0713, 0.4584], ["O", 0.8187, 0.0987, 0.5259], ["Ti", 0.119, 0.8945, 0.1403], ["O", 0.675, 0.3277, 0.6356], ["O", 0.7927, 0.0205, 0.2637], ["N", 0.9884, 0.2697, 0.2858], ["Zr", 0.6696, 0.89, 0.3351], ["Zr", 0.7197, 0.6273, 0.9207], ["O", 0.7618, 0.4769, 0.8165], ["O", 0.3648, 0.4298, 0.5108], ["O", 0.6547, 0.4006, 0.1631], ["O", 0.0385, 0.7844, 0.2703], ["Ti", 0.9199, 0.6945, 0.6632], ["O", 0.1012, 0.5452, 0.4344], ["O", 0.3754, 0.3574, 0.9985], ["Ti", 0.9827, 0.83, 0.9193], ["O", 0.377, 0.4111, 0.7482], ["O", 0.3647, 0.6241, 0.0658], ["Zr", 0.7166, 0.4594, 0.5098], ["N", 0.5214, 0.8843, 0.2213], ["O", 0.0124, 0.5604, 0.2033], ["O", 0.9018, 0.8569, 0.0795], ["O", 0.2611, 0.9066, 0.2209], ["N", 0.1712, 0.3252, 0.6619], ["O", 0.0235, 0.7568, 0.5406], ["Ti", 0.2768, 0.0036, 0.9019], ["N", 0.771, 0.7438, 0.2741], ["O", 0.3945, 0.9749, 0.4233], ["O", 0.5462, 0.1521, 0.215], ["O", 0.575, 0.2843, 0.8587], ["O", 0.4654, 0.8317, 0.6319], ["Ti", 0.3391, 0.2988, 0.6009], ["Zr", 0.5691, 0.1108, 0.8564], ["Zr", 0.026, 0.1363, 0.8951], ["Zr", 0.2231, 0.3308, 0.8637], ["N", 0.2064, 0.5132, 0.9349], ["O", 0.4252, 0.3429, 0.2678], ["Ti", 0.5902, 0.3061, 0.2747], ["Zr", 0.6456, 0.7326, 0.6231], ["O", 0.2411, 0.1715, 0.2345], ["Ti", 0.6146, 0.4198, 0.7745], ["O", 0.277, 0.1882, 0.4948], ["Ti", 0.1701, 0.8455, 0.6336], ["O", 0.3879, 0.6419, 0.4783], ["O", 0.6019, 0.0138, 0.5051], ["O", 0.4859, 0.6478, 0.2586], ["Ti", 0.9002, 0.71, 0.1778], ["O", 0.4287, 0.8572, 0.983], ["O", 0.1665, 0.263, 0.0407], ["Ti", 0.4429, 0.9995, 0.5896], ["O", 0.6799, 0.2579, 0.4134], ["N", 0.2113, 0.1366, 0.819], ["O", 0.8058, 0.8411, 0.6465], ["O", 0.0459, 0.9702, 0.6693], ["O", 0.5775, 0.4751, 0.3758], ["O", 0.256, 0.6642, 0.2842], ["O", 0.046, 0.03, 0.229], ["Zr", 0.1709, 0.5918, 0.1116], ["O", 0.0252, 0.5632, 0.7279], ["O", 0.9648, 0.1789, 0.712], ["O", 0.3995, 0.0936, 0.9995], ["Zr", 0.8624, 0.0093, 0.6844], ["Zr", 0.9971, 0.3856, 0.6912], ["Ti", 0.4755, 0.7564, 0.1059], ["N", 0.1262, 0.9841, 0.9905], ["N", 0.9284, 0.1675, 0.0527], ["O", 0.5576, 0.5199, 0.9083], ["Zr", 0.1365, 0.1292, 0.6252], ["O", 0.8664, 0.7222, 0.8604], ["O", 0.2374, 0.4372, 0.2115], ["Zr", 0.2251, 0.0438, 0.3658]]}, "structure_after_r2scan": {"lattice_angstrom": [[10.905, 0.286, 0.002], [0.286, 11.031, -0.096], [0.002, -0.096, 11.05]], "sites_fractional": [["O", 0.2559, 0.8551, 0.8028], ["O", 0.2172, 0.8278, 0.4568], ["O", 0.8972, 0.9935, 0.879], ["O", 0.9098, 0.3768, 0.5251], ["N", 0.1022, 0.7423, 0.0138], ["O", 0.2639, 0.9894, 0.6126], ["Ti", 0.4535, 0.8112, 0.8072], ["Ti", 0.5129, 0.0311, 0.1086], ["Zr", 0.3953, 0.7907, 0.3736], ["Ti", 0.0635, 0.193, 0.1588], ["Ti", 0.1135, 0.7068, 0.3973], ["Ti", 0.3957, 0.562, 0.6333], ["Zr", 0.674, 0.5789, 0.2282], ["N", 0.8026, 0.606, 0.5897], ["O", 0.8061, 0.5057, 0.3471], ["O", 0.6895, 0.0859, 0.7211], ["Ti", 0.6578, 0.1601, 0.5575], ["O", 0.4728, 0.173, 0.6325], ["O", 0.6127, 0.687, 0.0639], ["Zr", 0.8114, 0.0331, 0.0822], ["O", 0.8172, 0.5965, 0.0839], ["O", 0.0272, 0.3356, 0.8721], ["Zr", 0.9827, 0.4482, 0.3603], ["Ti", 0.311, 0.2966, 0.1418], ["O", 0.2341, 0.6786, 0.6458], ["O", 0.3795, 0.6417, 0.8111], ["N", 0.6433, 0.0267, 0.9989], ["O", 0.5873, 0.7781, 0.4435], ["N", 0.6104, 0.7474, 0.81], ["Zr", 0.9098, 0.1345, 0.3728], ["Zr", 0.1788, 0.6626, 0.8228], ["Ti", 0.3968, 0.5141, 0.9358], ["O", 0.0463, 0.7929, 0.7697], ["Zr", 0.378, 0.5091, 0.3401], ["O", 0.4407, 0.9945, 0.7823], ["N", 0.5662, 0.5473, 0.6359], ["N", 0.0619, 0.088, 0.4594], ["O", 0.8168, 0.0888, 0.5298], ["Ti", 0.1183, 0.8981, 0.1431], ["O", 0.6751, 0.3208, 0.629], ["O", 0.7957, 0.0205, 0.2701], ["N", 0.9898, 0.2797, 0.2834], ["Zr", 0.6648, 0.899, 0.3374], ["Zr", 0.7253, 0.6197, 0.9199], ["O", 0.7801, 0.463, 0.808], ["O", 0.3622, 0.4277, 0.5098], ["O", 0.6656, 0.4008, 0.1603], ["O", 0.0392, 0.791, 0.2671], ["Ti", 0.9204, 0.6947, 0.66], ["O", 0.1166, 0.5442, 0.4341], ["O", 0.3768, 0.3525, 0.9937], ["Ti", 0.9744, 0.8291, 0.9213], ["O", 0.3759, 0.4108, 0.7477], ["O", 0.3687, 0.62, 0.063], ["Zr", 0.7167, 0.4538, 0.5069], ["N", 0.5234, 0.8871, 0.2165], ["O", 0.0163, 0.5691, 0.2136], ["O", 0.899, 0.8643, 0.0813], ["O", 0.2626, 0.9, 0.2238], ["N", 0.1628, 0.3269, 0.6702], ["O", 0.0205, 0.7534, 0.5376], ["Ti", 0.2743, 0.0037, 0.9048], ["N", 0.7712, 0.7459, 0.2731], ["O", 0.3906, 0.9715, 0.4235], ["O", 0.5736, 0.1484, 0.2058], ["O", 0.5905, 0.2827, 0.8594], ["O", 0.4662, 0.8336, 0.632], ["Ti", 0.3287, 0.3026, 0.604], ["Zr", 0.5594, 0.1116, 0.8534], ["Zr", 0.0189, 0.1425, 0.8996], ["Zr", 0.216, 0.3327, 0.8649], ["N", 0.2073, 0.5155, 0.9351], ["O", 0.4336, 0.3373, 0.2609], ["Ti", 0.6031, 0.3058, 0.2684], ["Zr", 0.6445, 0.7297, 0.6213], ["O", 0.2476, 0.1706, 0.234], ["Ti", 0.6249, 0.4123, 0.7732], ["O", 0.2735, 0.1864, 0.4991], ["Ti", 0.1704, 0.8464, 0.6341], ["O", 0.3939, 0.6394, 0.4777], ["O", 0.5955, 0.0183, 0.4964], ["O", 0.4874, 0.6492, 0.2558], ["Ti", 0.901, 0.7147, 0.1767], ["O", 0.4211, 0.8581, 0.9808], ["O", 0.1647, 0.2664, 0.0427], ["Ti", 0.435, 0.0047, 0.5909], ["O", 0.6991, 0.2536, 0.4062], ["N", 0.204, 0.1355, 0.8229], ["O", 0.8002, 0.8381, 0.6502], ["O", 0.0445, 0.971, 0.6603], ["O", 0.5789, 0.4708, 0.3715], ["O", 0.259, 0.6616, 0.2841], ["O", 0.0485, 0.0368, 0.235], ["Zr", 0.1742, 0.5942, 0.1132], ["O", 0.0267, 0.5641, 0.7319], ["O", 0.9539, 0.181, 0.7198], ["O", 0.3985, 0.1005, 0.0025], ["Zr", 0.8608, 0.0044, 0.6894], ["Zr", 0.9717, 0.394, 0.7068], ["Ti", 0.4716, 0.7574, 0.1045], ["N", 0.1288, 0.9902, 0.9981], ["N", 0.9224, 0.1701, 0.0595], ["O", 0.5663, 0.5155, 0.9035], ["Zr", 0.1287, 0.1351, 0.6266], ["O", 0.8644, 0.7202, 0.8652], ["O", 0.2414, 0.4367, 0.2084], ["Zr", 0.2206, 0.0482, 0.3647]]}, "run_times": ["r²SCAN and HSE06 on the channel's crystal in our DFT code (4 atoms): 11 s on 16 vCPUs (Intel Xeon).", "melt, quench and vibrations of the glass with PET-MAD, 6 runs (107 atoms): 2,692 to 2,924 s each on 4 vCPUs (AMD EPYC).", "r²SCAN relaxation of the glass in our DFT code, 6 runs (107 atoms): 212 to 533 s each on 16 vCPUs (AMD EPYC, Intel Xeon).", "levels of the glass in our DFT code, once with HSE06 and twice with dielectric-dependent PBE0, 6 runs (107 atoms): 325 to 610 s each on 16 vCPUs (AMD EPYC, Intel Xeon).", "melt and quench of the insulator on the channel with PET-MAD, 10 runs (289 atoms): 1,182 to 1,718 s each on 16 vCPUs (AMD EPYC).", "r²SCAN relaxation of the stack in our DFT code, 10 runs (379 atoms): 376 to 1,100 s each on 16 vCPUs (AMD EPYC, Intel Xeon)."]}